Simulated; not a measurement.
{"formula": "Sc3RhO6", "space_group": "R-3", "property": "band gap", "method": {"name": "HSE06, without phonons or spin–orbit coupling, but for the values that name the coupling", "program": "dft"}, "notes": ["If this gap lies between the filled and the empty d levels of Rh, excitations within that shell can absorb light far below it.", "Coordinates of k are in the reciprocal axes of the conventional cell."], "structure": {"cell": {"a": 8.832, "c": 10.318}, "sites": [["Sc", "18f", 0.0429, 0.2665, 0.2051], ["Rh", "3a", 0, 0, 0], ["Rh", "3b", 0, 0, 0.5], ["O", "18f", 0.0226, 0.2135, 0.4009], ["O", "18f", 0.0278, 0.1871, 0.8724]], "relaxed_in": "r²SCAN", "starting_structure": "a calculated one from the Alexandria database"}, "values": {"band_gap_eV": 3.85, "gap_type": "direct", "valence_top_at": "zone-boundary point k = (0.5, 0.5, 0)", "conduction_bottom_at": "zone-boundary point k = (0.5, 0.5, 0)", "least_direct_gap_eV": 3.85, "band_gap_with_spin_orbit_eV": 3.84}, "ground_state": {"method": "r²SCAN", "program": "dft", "energy_above_hull_meV_per_atom": 5, "band_gap_eV": 2.28, "magnetic_order": "none"}, "notes_on_the_results": {"notes": ["The gap with spin–orbit coupling is HSE06's, less the 0.01 eV that the coupling takes from the gap in r²SCAN on this structure."], "on_the_method": {"known_error": "In our tests on 13 compounds of Ru, Rh or Os without moments, to which it gave under 2.3 eV, HSE06's gap was always wider than the measured one, by 0.35 eV on average."}}, "run_times": {"this_property": ["HSE06 single point with band energies (20 atoms, 54 k-points, bands at 2 k-points): 35 s on 16 vCPUs (AMD EPYC).", "r²SCAN+SOC single point with band energies (20 atoms, 54 k-points, with a search for the band edges over many further k-points): 18 s on 16 vCPUs (AMD EPYC).", "Together these used 14 vCPU-minutes.", "Of these, the runs added for a study of the band edges with spin–orbit coupling (methods run: r²SCAN+SOC) used 4.8 vCPU-minutes.", "A calculation may also rest on runs that weren't added for it."]}}